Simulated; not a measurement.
{"formula": "Cu2MoO4", "space_group": "Fddd", "property": "a calculation that gave no result", "of": {"calculation": "the vibrations' shifts with pressure"}, "method": {"name": "the vibrations' shifts with pressure, for the crystal as relaxed in r²SCAN", "program": "dft"}, "notes": ["The remaining notes are on the crystal's structure and ground state.", "r²SCAN binds monovalent Cu in oxides too weakly against divalent Cu and the metal, by about 0.1 eV for each Cu atom in our test against measurement. So it makes Cu₂O unstable against CuO and Cu, though the real one is stable.", "r²SCAN puts Cu's and Ag's filled d levels too high, so such a compound's gap is typically 0.8 to 1.5 eV too narrow, and can close."], "caution": "Some of these results are doubtful; see the notes after them.", "structure": {"origin_choice": 2, "cell": {"a": 8.917, "b": 9.26, "c": 9.949}, "sites": [["Cu", "16g", 0.125, 0.125, 0.4927], ["Mo", "8a", 0.125, 0.125, 0.125], ["O", "32h", -0.0133, 0.267, 0.4833]], "relaxed_in": "r²SCAN", "starting_structure": "a calculated one from the Open Quantum Materials Database"}, "ground_state": {"method": "r²SCAN", "program": "dft", "energy_above_hull_meV_per_atom": 52, "magnetic_order": "none"}, "notes_on_the_results": {"notes": ["No shifts with pressure are given, since the cell's shape doesn't follow smoothly.", "The remaining notes are on the crystal's structure and ground state.", "The crystal's relaxation moved far from the starting structure."]}, "run_times": {"this_calculation": ["r²SCAN relaxation in a fixed cell, 8 runs (14 atoms, 6×6×6 k-mesh): from 8 s (1 step) to 17 s (4 steps) on 16 vCPUs (AMD EPYC), summing to 93 s."]}}